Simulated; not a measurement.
{"formula": "LaCuO2", "space_group": "R-3m", "property": "relaxed structure and ground state", "method": {"name": "optB88-vdW", "program": "VASP 6.6.1", "in_general": "The crystal is relaxed with density functional theory in VASP, a plane-wave PAW code, using optB88-vdW, a nonlocal van der Waals functional, with spin. DFT starts from a learned potential's guess (PET-MAD or PET-OMat) where that lies near the starting structure, and from the starting structure too where the guess goes far. A few collinear magnetic orders are tried wherever a moment survives, and the relaxation keeps the starting symmetry unless such an order lowers it. All this is at 0 K, for perfectly ordered crystals, without zero-point energy, spin–orbit coupling or a Hubbard U. VASP gives the energies, forces and stresses, and our own optimiser moves the atoms and the cell, with the stress corrected for the finite cutoff."}, "structure": {"cell": {"a": 3.849, "c": 17.048}, "sites": [["La", "3a", 0, 0, 0], ["Cu", "3b", 0, 0, 0.5], ["O", "6c", 0, 0, 0.3936]], "relaxed_in": "optB88-vdW", "starting_structure": "a measured one from the Crystallography Open Database", "before_relaxation": {"space_group": "R-3m", "cell": {"a": 3.83, "c": 17.1}, "sites": [["La", "3a", 0, 0, 0], ["Cu", "3b", 0, 0, 0.5], ["O", "6c", 0, 0, 0.392]]}}, "values": {"volume_Å3_per_atom": 18.23, "density_g_per_cm3": 5.34, "formation_energy_eV_per_atom": -2.532, "band_gap_eV": 2.6, "least_direct_gap_eV": 2.6, "magnetic_order": "none"}, "measured": ["Measured at an unlisted temperature: a = 3.830 Å and c = 17.100 Å (Haas and Kordes, Zeitschrift für Kristallographie 129, 259, 1969; COD 9008169). The relaxed volume is 0.7% larger. In the measured cell, the relaxed fractional coordinates put every atom within 0.03 Å of its measured place."], "notes_on_the_results": {"notes": ["Relaxed LaCuO₂: space group R-3m, 4 atoms in the primitive cell, 18.23 Å³ per atom, 5.34 g/cm³", "Neighbours: La has 6 O at 2.45 Å. Cu has 2 O at 1.81 Å (180° apart). O has 1 Cu at 1.81 Å and 3 La at 2.45 Å. The shortest La–Cu distance is 3.61 Å, La–La 3.85 Å and Cu–Cu 3.85 Å.", "Formation energy: −2.532 eV per atom, from double hcp La (space group P6_3/mmc), fcc Cu (space group Fm-3m) and O₂ molecules.", "Magnetism: no moments survive from a start with parallel spins.", "Band gap (optB88-vdW): 2.60 eV, direct, at the zone-boundary point k = (0.5, 0, 0.5). The valence bands are as high at the zone-boundary point k = (0, 0, 1.5), to within 0.01 eV. Here k is in the reciprocal axes of the conventional cell."]}, "run_times": {"this_calculation": ["VASP, optB88-vdW single point, 2 runs (4 atoms): 28 s (108 k-points, spin-polarised, light settings) and 40 s (256 k-points) on 16 vCPUs.", "The learned potential PET-OMat, finite-difference Hessian to precondition DFT's relaxation (4 atoms): 5 s on 4 vCPUs (AMD EPYC).", "VASP, optB88-vdW relaxation (4 atoms, 108 k-points, 3 steps): 67 s on 16 vCPUs (Intel Xeon).", "VASP, optB88-vdW single point with band energies (4 atoms, 196 k-points, bands at 106 k-points): 38 s on 16 vCPUs (AMD EPYC).", "Together these used 46 vCPU-minutes."]}}